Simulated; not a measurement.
{"material": "amorphous B₄₆Si₃₁Zr₂₃ oxide", "nominal_atomic_percent": {"B": 16.61, "O": 63.9, "Si": 11.19, "Zr": 8.3}, "how_its_cells_were_made": "The learned potential PET-MAD-S 1.6 cooled 6 melts of about 97 atoms (starting temperature 4100 to 4400 K) at 110 to 120 K/ps, with its pressure corrected to DFT's, to 45% of their starting temperature, and then to 300 K in a few ps. VASP, in r²SCAN+rVV10 without spin, then relaxed each glass's atoms and volume at 0 K. Springs kept the hot anions from pairing. So fast a quench leaves more disorder than a real glass has, and the composition may really crystallise or unmix.", "cell": "Number 2 of 6. One cell's values scatter about the glass's.", "atoms_in_the_cell": {"B": 16, "O": 62, "Si": 11, "Zr": 8}, "structure": {"method": "A learned potential's quench, last relaxed in r²SCAN+rVV10 by our DFT code.", "cubic_cell_side_angstrom": 11.013, "positions_angstrom": {"B": [[5.23, 2.24, 7.39], [2.5, 0.3, 6.06], [7.0, 0.66, 3.02], [9.46, 4.11, 9.1], [4.44, 4.93, 9.73], [8.03, 9.26, 10.62], [8.58, 0.03, 6.14], [1.04, 7.76, 9.87], [0.43, 7.82, 7.43], [0.63, 2.61, 3.24], [5.64, 10.93, 7.19], [10.83, 6.77, 0.81], [8.06, 3.7, 0.0], [3.82, 9.54, 6.76], [10.13, 9.31, 0.93], [0.27, 7.52, 4.93]], "O": [[10.58, 5.68, 1.55], [4.18, 9.73, 10.84], [6.78, 9.74, 10.89], [0.76, 7.34, 6.21], [8.85, 1.34, 6.27], [5.71, 1.17, 6.64], [5.08, 3.81, 4.48], [5.15, 9.88, 6.4], [10.42, 8.64, 7.67], [5.56, 8.51, 1.8], [2.44, 10.71, 4.83], [4.39, 3.98, 10.71], [7.94, 8.64, 3.16], [8.2, 0.6, 2.38], [8.82, 2.62, 0.29], [1.14, 7.3, 8.55], [9.31, 5.68, 4.82], [6.7, 5.59, 5.71], [6.44, 7.66, 7.88], [1.01, 1.68, 8.51], [5.56, 8.17, 4.3], [10.38, 2.69, 2.64], [10.97, 10.19, 1.53], [8.53, 6.19, 7.53], [10.34, 8.44, 4.55], [5.78, 1.71, 0.17], [9.16, 2.9, 8.51], [4.52, 2.0, 8.52], [1.09, 3.73, 3.84], [8.77, 10.45, 4.92], [6.9, 4.05, 0.62], [5.72, 7.35, 10.55], [2.13, 1.61, 6.16], [8.47, 4.61, 10.02], [4.31, 5.78, 6.12], [5.81, 10.69, 8.5], [10.55, 4.82, 8.86], [0.47, 1.11, 0.06], [3.54, 8.25, 6.75], [0.77, 6.68, 3.97], [5.62, 5.07, 9.05], [6.21, 10.59, 3.27], [1.28, 1.41, 3.12], [7.98, 8.05, 5.7], [8.4, 3.83, 6.25], [2.02, 3.93, 7.52], [8.28, 8.19, 9.79], [4.77, 3.26, 2.05], [1.57, 3.49, 10.36], [3.9, 1.54, 3.76], [3.36, 5.7, 9.49], [2.76, 0.97, 10.39], [5.51, 3.5, 6.99], [8.12, 10.34, 7.21], [10.2, 7.96, 1.05], [0.72, 6.7, 10.74], [9.1, 9.93, 0.21], [6.54, 1.89, 3.42], [10.87, 2.88, 6.45], [2.82, 10.62, 2.21], [2.98, 10.59, 7.12], [1.29, 8.99, 10.3]], "Si": [[5.46, 8.78, 0.22], [6.31, 8.97, 3.14], [5.35, 4.6, 5.84], [5.08, 2.59, 3.47], [5.48, 3.24, 0.62], [1.44, 1.94, 10.04], [9.33, 2.71, 6.9], [1.28, 2.55, 7.15], [8.31, 5.43, 6.08], [8.78, 8.86, 4.54], [2.64, 0.58, 3.48]], "Zr": [[9.74, 1.24, 1.38], [4.79, 0.58, 9.92], [1.55, 5.04, 9.08], [6.96, 6.38, 9.35], [10.72, 5.15, 3.48], [5.35, 7.5, 6.13], [1.85, 10.47, 0.53], [8.43, 8.45, 7.64]]}}, "density": {"method": "The volume that VASP's r²SCAN+rVV10 gave after the learned potential's quench.", "known_error": "It was 4% from the measured density (root mean square) in 45 oxide glasses and dense films.", "g_per_cm3": 2.74}, "thermal_conductivity": {"method": "Calculated by the harmonic theory of Allen and Feldman, in r²SCAN+rVV10 without spin, by our plane-wave PAW DFT code. That relaxed the cell's atoms again at its volume, to 0.003 eV/Å, and found its force constants by perturbation theory, at 500 eV and Γ. They were interpolated to 4×4×4 wavevectors, with the long-ranged forces of the Born charges. A mode's diffusivity sums its couplings to the others by the heat flux, and we gave that sum's delta function a Gaussian's standard deviation of 1.6 meV, which is four spacings of the lower half of the modes. The modes have Bose–Einstein statistics, and the structure is frozen at every temperature. Anharmonicity, the long free paths of sound waves, any electrons' heat and a film's interfaces are left out.", "known_error": "It usually reads low, and it failed its check on films. For about 55 bulk oxide glasses at room temperature, it gave a median 0.8 of the measured value, and 0.65 to 1.1 for eight in ten. About a quarter of those were measured as diffusivities, which we multiplied by our own heat capacities. For 19 oxide and nitride films the median was 0.8 too, but that range was 0.5 to 1.6, and it predicted the changes between one laboratory's films no better than assuming none. In–Zn and In–Ga–Zn oxides read 0.45 to 0.75, and no oxide of Hf or Zr could be checked. Other temperatures are nearly unchecked, and the cold values can be much lower still, as Si₃N₄'s was at 100 K.", "cautions": ["Some of these results are doubtful; see the notes after them."], "at_300_k_w_per_m_k": 0.591, "along_x_y_and_z_at_300_k_w_per_m_k": [0.532, 0.611, 0.63], "by_temperature_w_per_m_k": {"100 K": 0.354, "150 K": 0.445, "200 K": 0.508, "250 K": 0.554, "300 K": 0.591, "400 K": 0.645, "500 K": 0.683, "600 K": 0.711}, "notes_on_the_results": {"cautions": ["In this cell, some interpolated modes away from Γ are imaginary, and are left out."]}}, "dielectric_response": {"method": "Perturbation theory in r²SCAN+rVV10 by our DFT code, on a shifted 2×2×2 mesh, with the ions' part from the harmonic modes at Γ. One soft mode can dominate that part in a cell.", "known_error": "These weren't themselves checked against measurements. In 356 oxide cells both constants were a median 2% above those of a method in VASP, whose static constant erred by about 25% against measured oxides. That one was 1.6 to 1.8 times too high for five of nine films with much La or Zr, and only 0.4 to 0.6 of the four highest measured constants, those of Nb₂O₅, SrTa₂O₆, LaLuO₃ and a bismuth borate.", "electronic_dielectric_constant": 2.59, "static_dielectric_constant": 6.15, "mean_born_charges_e": {"B": 2.34, "O": -1.77, "Si": 3.38, "Zr": 4.41}}, "run_times": ["r²SCAN+rVV10 relaxation, perturbation theory with a field and Allen–Feldman sums in our DFT code (97 atoms): 561 s on 16 vCPUs (AMD EPYC)."]}